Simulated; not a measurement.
{"formula": "Ca2Ag3Ga2", "space_group": "C2/m", "property": "Bader charges", "method": {"name": "r²SCAN, with Bader's analysis of the density", "program": "our DFT code", "known_error": "In our tests on over 100 crystals, our DFT code's and VASP's mean charges of an element differed by 0.01 e in the median, and by about 0.3 e at most, in perchlorates, where our DFT code's match a calculation with all the electrons."}, "notes": ["Sites are numbered by element in the order of the structure's list, and are given only where an element's atoms differ by 0.05 e or more.", "A Bader charge is not an oxidation state: in a salt it's usually smaller, and in an alloy it also counts how the atoms share the space.", "Our own script averages the atoms' charges, and gives any maximum of the density on a bond between two like atoms of a non-metal or metalloid to those atoms.", "Electrons between the atoms, as in an electride, count as an atom's unless the density has a maximum there."], "values": {"mean_charges_e": {"Ca": 1.38, "Ag": -0.61, "Ga": -0.46}, "charges_of_unlike_sites_e": {"Ag1": -0.55, "Ag2": -0.64}, "mean_basin_volumes_Å3": {"Ca": 14.7, "Ag": 24.6, "Ga": 23.2}}, "structure": {"cell": {"a": 10.681, "b": 4.276, "c": 7.151, "beta": 113.72}, "sites": [["Ca", "4i", 0.363, 0, 0.2324], ["Ag", "2a", 0, 0, 0], ["Ag", "4i", 0.123, 0, 0.4328], ["Ga", "4i", 0.3507, 0, 0.7797]], "relaxed_in": "r²SCAN", "starting_structure": "a calculated one from the Alexandria database"}, "ground_state": {"method": "r²SCAN", "program": "our DFT code", "energy_above_hull_meV_per_atom": 66, "magnetic_order": "none"}, "run_times": {"this_property": ["Our DFT code, r²SCAN single point with Bader charges (7 atoms, 576 k-points): 48 s on 4 vCPUs (Intel Xeon)."]}}